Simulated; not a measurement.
{"material": "Fm-3m Au(111) on P4/mbm Ta₃B₂(110)", "family": "joints between two conductors", "design": {"substrate": "Ta3B2", "film": "Au", "fit": 1}, "method": "One abrupt interface between two stoichiometric slabs in vacuum, at 0 K, with the film strained to the substrate. Indices are on the axes of each space group's standard setting. Each crystal was relaxed beforehand in r²SCAN+rVV10 in VASP. The learned potential PET-MAD ranked its faces and endings, and with D3 chose the arrangement, and but for magnetic metals and some other magnets set the film's thinning and inner displacements and each slab's far face, which DFT holds as they are. r²SCAN+rVV10 in our DFT code (PAW, 480 eV, dipole correction) relaxed up to 6 Å on each side of the interface, and the same atoms of each slab alone, for up to three pairs of endings. The values are those of the pair with the highest work of separation less the cost of its two cuts, which is the potential's less what the bare slabs gain in DFT.", "check_against_measurements": {"summary": "The works were compared with published values for 30 pairs. The 6 pairs of solid elements, whose values rest on estimated surface energies, were 0.27 J/m² off (root mean square), but the 24 of a metal on a carbide, nitride or boride, mostly measured as liquid drops and then raised by 28% (the median by which the solid metals' calculated surface energies exceed their liquids' measured surface tensions), were 1.3 J/m² too high on average, and their differences hardly beat predicting none (1.15 against 1.26 J/m²). The work functions of 41 faces, nearly all of elements, were 0.31 eV off, and 0.11 eV too low on average. Works between other compounds, and the distance, are unchecked. About a fifth of the library was added after this comparison: most of its magnets, ordered alloys and semimetals, every crystal of over 24 atoms, and those with Pr, Nd or a noble gas.", "properties": {"work of separation": {"bar": "missed, with an error in a change of 1.18 J/m², against a bar of 0.45 and 1.44 for predicting no change", "least_change_taken_as_resolved": "1.45 J/m²"}, "contact potential": {"bar": "missed, with an error in a change of 0.41 eV, against a bar of 0.30 and 0.82 for predicting no change", "least_change_taken_as_resolved": "0.45 eV"}}}, "warnings": ["Nothing tests how far the two crystals would react in time, or whether this interface could be grown. Other faces, endings or oxygen contents can give very different values."], "caution": "Some of these results are doubtful; see the notes after them.", "substrate": {"formula": "Ta3B2", "space_group": "P4/mbm", "lattice_lengths_A": [6.169, 6.169, 3.28], "face": "(110)", "cells_in_the_ending": 1, "outer_planes_before_relaxing": "Ta, Ta₂ at 0.6 Å, Ta at 1.3 Å, B at 1.9 Å", "on_the_relaxed_bare_face": "each element's outermost atom lies at a depth of 0.0 Å for Ta and 1.7 Å for B", "bare_work_function_eV": 4.94}, "film": {"formula": "Au", "space_group": "Fm-3m", "lattice_lengths_A": [4.112, 4.112, 4.112], "face": "(111)", "cells_in_the_ending": 1, "outer_planes_before_relaxing": "Au, Au at 2.4 Å", "note": "The lattice lengths are the unstrained crystal's, and the bare levels the strained film's.", "bare_work_function_eV": 5.22}, "fit": "12 cells of Au(111) on 3 of Ta₃B₂(110), with [01-1] along [1-10], in 85.9 Å² and 150 atoms; the film is strained by +0.0% and −2.3% in the plane and +1.6% along its normal", "values": {"work_of_separation_J_per_m2": 4.18, "shortest_distance_across_A": 2.72, "contact_potential_eV": 0.27}, "standard_errors": {}, "definitions": {"work_of_separation_J_per_m2": "The energy to part the interface into two relaxed slabs, with the film still strained.", "shortest_distance_across_A": "The shortest distance between an atom of the substrate and one of the film.", "contact_potential_eV": "The film's work function less the substrate's, on the bare faces that join."}, "search": ["the learned potential PET-MAD, with D3's dispersion, relaxed 30 placings of 3 pairs of endings, and has a work of separation of 4.25 J/m² for this one", "Ta₃B₂ ends, before relaxing and in one cell of its face, in Ta, Ta₂ at 0.6 Å, Ta at 1.3 Å, B at 1.9 Å"], "other_endings": ["in the same DFT with Ta₃B₂ ending in Ta, Ta at 0.6 Å, B at 1.2 Å, Ta₂B₂ at 2.2 Å (the cut goes through a plane of Ta₂, and leaves it partly filled, with Ta), which ranks 0.80 J/m² behind: contact potential +1.36 eV and work of separation 3.52 J/m², with a bare work function of 3.85 eV for Ta₃B₂ and Au–B nearest across (its joined cell's furthest atom, of Au, moved 1.91 Å; less sure, for a rearranged joined cell)", "in the same DFT with Ta₃B₂ ending in B, Ta₂B₂ at 0.9 Å, B at 1.9 Å, Ta at 2.5 Å, which ranks 1.31 J/m² behind: contact potential +0.23 eV and work of separation 2.86 J/m², with a bare work function of 4.98 eV for Ta₃B₂ and Au–B nearest across (its joined cell's furthest atom, of Au, moved 1.28 Å; less sure, for a rearranged joined cell)"], "bonding": "shortest distance across 2.72 Å (Au–Ta, the film's atom first); contacts within 1.17 times their covalent radii and 0.7 Å of both atoms' shortest: Au–Ta 48.9 per nm² at 2.72–3.42 Å", "structure": {"cell_A": [[0.0, 8.724, 0.0], [-9.841, 0.0, 0.0], [0.0, 0.0, 38.4]], "symbols": "B Ta Ta B B B Ta Ta Ta Ta B Ta Ta B B B Ta Ta Ta Ta B Ta Ta B B B Ta Ta Ta Ta B Ta Ta B B B Ta Ta Ta Ta B Ta Ta B B B Ta Ta Ta Ta B Ta Ta B B B Ta Ta Ta Ta B Ta Ta B B B Ta Ta Ta Ta B Ta Ta B B B Ta Ta Ta Ta B Ta Ta B B B Ta Ta Ta Ta Au Au Au Au Au Au Au Au Au Au Au Au Au Au Au Au Au Au Au Au Au Au Au Au Au Au Au Au Au Au Au Au Au Au Au Au Au Au Au Au Au Au Au Au Au Au Au Au Au Au Au Au Au Au Au Au Au Au Au Au", "substrate_atoms": 90, "positions_from_the_learned_potential_A": [[-6.56, 2.18, 7.26], [-4.92, 3.7, 7.88], [-4.92, 0.66, 7.88], [-6.56, 5.61, 8.08], [-6.56, 7.48, 8.08], [-6.56, 2.18, 8.98], [-4.92, 6.54, 9.41], [-6.56, 0.01, 10.1], [-6.56, 4.35, 10.1], [-4.92, 2.18, 10.75], [-6.56, 6.54, 11.35], [-4.92, 8.09, 12.29], [-4.92, 5.0, 12.29], [-6.56, 1.23, 12.29], [-6.56, 3.13, 12.29], [-6.56, 6.54, 13.24], [-4.92, 2.18, 13.84], [-6.56, 4.37, 14.47], [-6.56, 8.72, 14.47], [-4.92, 6.54, 15.1], [-6.56, 2.18, 15.69], [-4.92, 3.73, 16.64], [-4.92, 0.63, 16.64], [-6.56, 5.59, 16.67], [-6.56, 7.5, 16.67], [-6.56, 2.18, 17.55], [-4.92, 6.54, 18.13], [-6.56, 0.02, 18.91], [-6.55, 4.35, 18.9], [-4.93, 2.18, 19.26], [-3.28, 2.18, 7.26], [-1.64, 3.7, 7.88], [-1.64, 0.66, 7.88], [-3.28, 5.61, 8.08], [-3.28, 7.48, 8.08], [-3.28, 2.18, 8.98], [-1.64, 6.54, 9.41], [-3.28, 0.01, 10.1], [-3.28, 4.35, 10.1], [-1.64, 2.18, 10.75], [-3.28, 6.54, 11.35], [-1.64, 8.09, 12.29], [-1.64, 5.0, 12.29], [-3.28, 1.23, 12.29], [-3.28, 3.13, 12.29], [-3.28, 6.54, 13.24], [-1.64, 2.18, 13.84], [-3.28, 4.37, 14.47], [-3.28, 8.72, 14.47], [-1.64, 6.54, 15.1], [-3.28, 2.18, 15.69], [-1.64, 3.73, 16.64], [-1.64, 0.63, 16.64], [-3.28, 5.58, 16.67], [-3.28, 7.5, 16.67], [-3.28, 2.18, 17.55], [-1.64, 6.54, 18.13], [-3.28, 0.02, 18.9], [-3.28, 4.34, 18.92], [-1.62, 2.18, 19.25], [-9.84, 2.18, 7.26], [-8.2, 3.7, 7.88], [-8.2, 0.66, 7.88], [-0.0, 5.61, 8.08], [-0.0, 7.48, 8.08], [-0.0, 2.18, 8.98], [-8.2, 6.54, 9.41], [-9.84, 0.01, 10.1], [-9.84, 4.35, 10.1], [-8.2, 2.18, 10.75], [-0.0, 6.54, 11.35], [-8.2, 8.09, 12.29], [-8.2, 5.0, 12.29], [0.0, 1.23, 12.29], [0.0, 3.13, 12.29], [0.0, 6.54, 13.24], [-8.2, 2.18, 13.84], [-9.84, 4.37, 14.47], [-9.84, 8.72, 14.47], [-8.2, 6.54, 15.1], [-9.84, 2.18, 15.69], [-8.2, 3.74, 16.64], [-8.2, 0.63, 16.64], [-0.0, 5.59, 16.67], [-9.84, 7.5, 16.67], [-9.84, 2.18, 17.54], [-8.2, 6.54, 18.13], [-9.84, 0.02, 18.9], [-0.0, 4.35, 18.91], [-8.2, 2.18, 19.26], [-3.49, 4.73, 31.14], [-2.67, 6.19, 28.67], [-1.86, 4.74, 26.26], [-3.49, 4.79, 23.71], [-3.29, 6.54, 20.61], [-8.41, 4.73, 31.14], [-7.59, 6.19, 28.67], [-6.78, 4.74, 26.26], [-8.46, 4.77, 23.86], [-6.55, 6.56, 20.63], [-1.03, 3.28, 31.14], [-0.21, 4.73, 28.67], [-9.24, 3.28, 26.26], [-1.09, 3.32, 23.87], [-1.61, 4.44, 21.26], [-3.49, 1.82, 31.14], [-2.67, 3.28, 28.67], [-1.86, 1.83, 26.26], [-3.56, 1.77, 24.0], [-3.26, 2.25, 21.42], [-5.95, 3.28, 31.14], [-5.13, 4.73, 28.67], [-4.32, 3.28, 26.26], [-5.95, 3.38, 23.9], [-4.95, 4.41, 21.26], [-8.41, 1.82, 31.14], [-7.59, 3.28, 28.67], [-6.78, 1.83, 26.26], [-8.39, 1.83, 23.88], [-8.19, 4.37, 21.18], [-1.03, 0.37, 31.14], [-0.21, 1.82, 28.67], [-9.24, 0.37, 26.26], [-1.03, 0.37, 23.86], [-0.02, 2.17, 21.53], [-3.49, 7.64, 31.14], [-2.67, 0.37, 28.67], [-1.86, 7.65, 26.26], [-3.49, 7.62, 23.6], [-1.66, 8.68, 21.22], [-5.95, 0.37, 31.14], [-5.13, 1.82, 28.67], [-4.32, 0.37, 26.26], [-6.0, 0.33, 23.82], [-6.55, 2.15, 21.53], [-8.41, 7.64, 31.14], [-7.59, 0.37, 28.67], [-6.78, 7.65, 26.26], [-8.44, 7.61, 23.75], [-8.2, 8.71, 21.22], [-1.03, 6.19, 31.14], [-0.21, 7.64, 28.67], [-9.24, 6.19, 26.26], [-1.04, 6.22, 23.54], [-9.82, 6.55, 20.61], [-5.95, 6.19, 31.14], [-5.13, 7.64, 28.67], [-4.32, 6.19, 26.26], [-5.97, 6.22, 23.54], [-4.88, 8.7, 21.24]], "relaxed_positions_A": [[-6.56, 2.18, 7.26], [-4.92, 3.7, 7.88], [-4.92, 0.66, 7.88], [-6.56, 5.61, 8.08], [-6.56, 7.48, 8.08], [-6.56, 2.18, 8.98], [-4.92, 6.54, 9.41], [-6.56, 0.01, 10.1], [-6.56, 4.35, 10.1], [-4.92, 2.18, 10.75], [-6.56, 6.54, 11.35], [-4.92, 8.09, 12.29], [-4.92, 5.0, 12.29], [-6.56, 1.23, 12.29], [-6.56, 3.13, 12.29], [-6.56, 6.54, 13.24], [-4.92, 2.18, 13.84], [-6.56, 4.37, 14.47], [-6.56, 8.72, 14.47], [-4.92, 6.54, 15.1], [-6.56, 2.18, 15.69], [-4.92, 3.73, 16.64], [-4.92, 0.63, 16.64], [-6.56, 5.58, 16.69], [-6.56, 7.51, 16.69], [-6.57, 2.18, 17.56], [-4.92, 6.54, 18.11], [-6.57, 0.01, 18.94], [-6.56, 4.35, 18.93], [-4.94, 2.18, 19.25], [-3.28, 2.18, 7.26], [-1.64, 3.7, 7.88], [-1.64, 0.66, 7.88], [-3.28, 5.61, 8.08], [-3.28, 7.48, 8.08], [-3.28, 2.18, 8.98], [-1.64, 6.54, 9.41], [-3.28, 0.01, 10.1], [-3.28, 4.35, 10.1], [-1.64, 2.18, 10.75], [-3.28, 6.54, 11.35], [-1.64, 8.09, 12.29], [-1.64, 5.0, 12.29], [-3.28, 1.23, 12.29], [-3.28, 3.13, 12.29], [-3.28, 6.54, 13.24], [-1.64, 2.18, 13.84], [-3.28, 4.37, 14.47], [-3.28, 8.72, 14.47], [-1.64, 6.54, 15.1], [-3.28, 2.18, 15.69], [-1.64, 3.73, 16.64], [-1.64, 0.63, 16.64], [-3.28, 5.58, 16.69], [-3.28, 7.5, 16.69], [-3.29, 2.18, 17.56], [-1.65, 6.54, 18.11], [-3.29, 0.01, 18.91], [-3.29, 4.33, 18.94], [-1.63, 2.17, 19.25], [-9.84, 2.18, 7.26], [-8.2, 3.7, 7.88], [-8.2, 0.66, 7.88], [-0.0, 5.61, 8.08], [-0.0, 7.48, 8.08], [-0.0, 2.18, 8.98], [-8.2, 6.54, 9.41], [-9.84, 0.01, 10.1], [-9.84, 4.35, 10.1], [-8.2, 2.18, 10.75], [-0.0, 6.54, 11.35], [-8.2, 8.09, 12.29], [-8.2, 5.0, 12.29], [0.0, 1.23, 12.29], [0.0, 3.13, 12.29], [0.0, 6.54, 13.24], [-8.2, 2.18, 13.84], [-9.84, 4.37, 14.47], [-9.84, 8.72, 14.47], [-8.2, 6.54, 15.1], [-9.84, 2.18, 15.69], [-8.2, 3.73, 16.65], [-8.2, 0.63, 16.65], [-0.0, 5.58, 16.69], [-9.84, 7.51, 16.69], [-9.84, 2.18, 17.56], [-8.2, 6.54, 18.11], [-9.84, 0.01, 18.94], [-0.01, 4.35, 18.93], [-8.21, 2.18, 19.26], [-3.37, 4.77, 31.13], [-2.56, 6.22, 28.66], [-1.74, 4.78, 26.24], [-3.43, 4.83, 23.76], [-3.31, 6.53, 20.58], [-8.29, 4.77, 31.13], [-7.48, 6.22, 28.66], [-6.66, 4.78, 26.24], [-8.39, 4.82, 23.9], [-6.57, 6.55, 20.61], [-0.91, 3.32, 31.13], [-0.1, 4.77, 28.66], [-9.12, 3.32, 26.24], [-1.01, 3.37, 23.88], [-1.63, 4.44, 21.32], [-3.37, 1.86, 31.13], [-2.56, 3.32, 28.66], [-1.74, 1.87, 26.24], [-3.47, 1.81, 24.0], [-3.27, 2.25, 21.41], [-5.83, 3.32, 31.13], [-5.02, 4.77, 28.66], [-4.2, 3.32, 26.24], [-5.88, 3.39, 23.9], [-4.96, 4.42, 21.35], [-8.29, 1.86, 31.13], [-7.48, 3.32, 28.66], [-6.66, 1.87, 26.24], [-8.33, 1.88, 23.87], [-8.2, 4.36, 21.24], [-0.91, 0.41, 31.13], [-0.1, 1.86, 28.66], [-9.12, 0.41, 26.24], [-0.97, 0.39, 23.88], [-0.04, 2.14, 21.54], [-3.37, 7.68, 31.13], [-2.56, 0.41, 28.66], [-1.74, 7.68, 26.24], [-3.44, 7.65, 23.6], [-1.7, 8.66, 21.28], [-5.83, 0.41, 31.13], [-5.02, 1.86, 28.66], [-4.2, 0.41, 26.24], [-5.93, 0.37, 23.84], [-6.56, 2.13, 21.54], [-8.29, 7.68, 31.13], [-7.48, 0.41, 28.66], [-6.66, 7.68, 26.24], [-8.38, 7.65, 23.84], [-8.21, 8.68, 21.3], [-0.91, 6.23, 31.13], [-0.1, 7.68, 28.66], [-9.12, 6.23, 26.24], [-0.96, 6.27, 23.44], [-9.83, 6.54, 20.62], [-5.83, 6.23, 31.13], [-5.02, 7.68, 28.66], [-4.2, 6.23, 26.24], [-5.95, 6.25, 23.46], [-4.87, 8.69, 21.29]], "largest_force_eV_per_A": 0.026}, "notes_on_the_results": {"warnings": ["The joined cell has rearranged, moving an atom of Au in Au by 1.6 Å, and another search could end elsewhere."]}, "run_times": ["structure search with the learned potential PET-MAD and D3 (150 atoms): 218 s on 16 vCPUs (Intel Xeon).", "r²SCAN+rVV10 relaxation of a slab in our DFT code, 7 runs (60 to 150 atoms): 81 to 639 s each on 16 vCPUs (AMD EPYC, Intel Xeon).", "r²SCAN+rVV10 single point of a slab in our DFT code, 7 runs (60 to 150 atoms): 48 to 432 s each on 16 vCPUs (AMD EPYC, Intel Xeon)."]}